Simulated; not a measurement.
{"formula": "K6Ti2O7", "space_group": "P2_1/c", "property": "relaxed structure and formation energy", "method": {"name": "r²SCAN", "program": "dft", "known_error": "On oxides and halides in our tests, it missed measured formation enthalpies by 0.07 eV per atom and volumes by 1% on average. Its competing phases and elements may have used any of our builds. Put on one zero, their energies agreed within 0.13 meV per atom in nine of ten, but about one magnetic run in fifty ended in another state."}, "notes": ["A learned potential took the relaxation's first steps, and DFT finished it. No distortion of lower symmetry was looked for, except any that an order of spins or orbitals brings, so the crystal may be unstable against one.", "The hull is built from a list of measured and predicted phases of these elements, in the same method. Most of those were relaxed by a learned potential and then loosely by DFT, which in a few left the potential's cell as it was.", "In our tests the cohesive energies of 22 transition metals missed by 0.4 eV per atom on average, and a compound carries its elements' errors in proportion.", "A label such as K1 counts that element's sites, in the structure's order.", "The formation energy is relative to bcc K, ω-Ti (lower in r²SCAN than its usual form) and O₂ molecules.", "In a wide-gap oxide of Ti, V, Nb, Ta, Mo or W, the gap in r²SCAN is typically 0 to 15% below the measured edge of absorption, by our tests."], "structure": {"cell": {"a": 6.554, "b": 9.266, "c": 11.287, "beta": 123.37}, "sites": [["K", "4e", 0.09, 0.2047, 0.2187], ["K", "4e", 0.2949, 0.5261, 0.0455], ["K", "4e", 0.4427, 0.1563, 0.0669], ["Ti", "4e", 0.1913, 0.6447, 0.6337], ["O", "2a", 0, 0, 0], ["O", "4e", -0.0013, 0.6985, 0.0726], ["O", "4e", 0.2618, 0.5969, 0.8065], ["O", "4e", 0.4654, 0.6748, 0.6356]], "relaxed_in": "r²SCAN", "before_relaxation": {"source": "a measured one from the Crystallography Open Database", "space_group": "P2_1/c", "cell": {"a": 6.583, "b": 9.303, "c": 11.27, "beta": 123.6}, "sites": [["K", "4e", 0.0932, 0.2089, 0.2188], ["K", "4e", 0.2935, 0.5229, 0.047], ["K", "4e", 0.452, 0.1543, 0.07], ["Ti", "4e", 0.1898, 0.6422, 0.6339], ["O", "2a", 0, 0, 0], ["O", "4e", 0.0038, 0.7003, 0.0736], ["O", "4e", 0.2597, 0.5932, 0.8054], ["O", "4e", 0.4625, 0.6685, 0.6382]]}}, "values": {"formation_energy_eV_per_atom": -2.423, "energy_above_hull_meV_per_atom": 3, "cohesive_energy_eV_per_atom": 4.71, "band_gap_eV": 4.12, "gap_is_direct": true, "least_direct_gap_eV": 4.12, "density_g_per_cm3": 2.57, "volume_Å3_per_atom": 19.08, "magnetic_order": "none", "dimensions_of_bonding": 3, "is_polar": false, "nearest_neighbours_Å": {"Ti–O": 1.79, "K–O": 2.64}, "neighbours": {"K1": "6 O at 2.68 to 3.14 Å [1 more O at 3.65 Å]", "K2": "6 O (5 at 2.64 to 2.95 and 1 at 3.56 Å), 1 Ti at 3.39 Å and 4 K at 3.40 to 3.63 Å", "K3": "6 O at 2.67 to 3.44 Å and 3 Ti (1 at 3.41, 1 at 3.47 and 1 at 3.53 Å) [1 more O at 3.70 Å]", "Ti": "4 O at 1.79 to 1.89 Å [TiO₄ tetrahedron, angles 104 to 111°]", "O1": "2 Ti at 1.89 Å (180° apart) and 4 K (2 at 2.90 and 2 at 2.95 Å)", "O2": "1 Ti at 1.79 Å and 5 K (4 at 2.64 to 2.77 and 1 at 3.14 Å)", "O3": "1 Ti at 1.80 Å and 5 K at 2.67 to 2.97 Å", "O4": "1 Ti at 1.81 Å and 7 K at 2.67 to 3.65 Å"}, "shortest_distances_of_other_pairs_Å": {"Ti–Ti": 3.78}, "lowest_mixture_of_other_formulas": [{"formula": "K4TiO4", "space_group": "P-1", "share_of_atoms": 0.6, "formation_energy_eV_per_atom": -2.273, "structure_is_from": "the Materials Project"}, {"formula": "K2TiO3", "space_group": "Cmcm", "share_of_atoms": 0.4, "formation_energy_eV_per_atom": -2.655, "structure_is_from": "the Materials Project"}], "energy_above_that_mixture_meV_per_atom": 3}, "measured": ["Measured at an unlisted temperature: a = 6.583 Å, b = 9.303 Å, c = 11.270 Å and β = 123.60° (Kissel and Hoppe, Journal of the Less-Common Metals 158, 327, 1990; COD 1540254). The relaxed volume is 0.4% smaller. In the measured cell, the relaxed fractional coordinates put every atom within 0.08 Å of its measured place.", "Measured: volume 19.16 Å³/atom (diffraction)."], "notes_on_the_results": {"notes": ["Through its 4 O, Ti shares a corner with 1 Ti (Ti–O–Ti 180°). That count leaves out K.", "Learned potentials relaxed some other structures of this formula and put them higher, and DFT didn't calculate them. The nearest is in space group P1, and is estimated to lie about 65 meV per atom higher.", "The relaxed crystal is itself among the listed phases, one from the Materials Project, and the Materials Project or the COD lists a sample in its space group.", "No moments survive from a start with parallel spins.", "The band gap is direct, at Γ. The valence bands are as high at a point near k = (0.25, 0, 0.08), to within 0.01 eV. Here k is in the reciprocal axes of the conventional cell."]}, "run_times": {"relaxation_and_ground_state": ["The learned potential PET-MAD, first guess at the structure, which DFT may not use (30 atoms): 13 s on 4 vCPUs (Intel Xeon).", "r²SCAN single point, 2 runs (30 atoms): 35 s (16 k-points, spin-polarised) and 68 s (72 k-points) on 4 vCPUs.", "r²SCAN relaxation (30 atoms, 16 k-points, 4 steps): 34 s on 4 vCPUs (AMD EPYC).", "r²SCAN single point with band energies, 2 runs (30 atoms, 16 k-points): 33 s (bands at 15 k-points) and 84 s (bands at 57 k-points) on 4 vCPUs (AMD EPYC).", "Together these used 18 vCPU-minutes."]}}